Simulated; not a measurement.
{"formula": "AgZn2BO4", "space_group": "I-42m", "property": "Seebeck coefficient against doping and temperature", "of": {"carriers": "electrons"}, "method": {"name": "Boltzmann equation at a constant relaxation time, on r²SCAN's bands with spin–orbit coupling", "program": "The DFT code and BoltzTraP2 26.3.1", "known_error": "In our tests on 18 doped crystals with gaps under 1 eV in r²SCAN, it missed 76 measured coefficients by 24 μV/K in the median, and nine in ten by under 100."}, "notes": ["BoltzTraP2 interpolated the bands from 181 k-points that symmetry leaves distinct, and misses further points near the edges by about 1 meV.", "Each mass is that of one parabolic band with as many electrons and the same conductivity or Seebeck coefficient. Those are of the electrons alone, and count the undoped crystal's own among them.", "The values without an axis are for grains of all orientations side by side.", "While one sign of carrier conducts, the coefficient depends on how the relaxation time changes with energy, and not on its length. The second set of values has scattering in proportion to the density of states, which in doped crystals missed measurements by more, nearly always falling short, and sometimes had the wrong sign.", "The highest power factor is sought among the dopings of 10¹⁷ to 10²¹ per cm³ that give the coefficient the carriers' own sign, and leave the Fermi level within 0.5 eV of the gap.", "Doping only moves the Fermi level in the static crystal's bands, which is crude at 10²¹ per cm³. Phonon drag and polarons are left out, and whether the crystal can be so doped or so heated isn't calculated.", "The remaining notes are on the crystal's structure and ground state.", "r²SCAN puts Cu's and Ag's filled d levels too high, so such a compound's gap is typically 0.8 to 1.5 eV too narrow, and can close."], "caution": "Some of these results are doubtful; see the notes after them.", "structure": {"cell": {"a": 4.756, "c": 7.341}, "sites": [["Ag", "2a", 0, 0, 0], ["Zn", "4d", 0, 0.5, 0.25], ["B", "2b", 0, 0, 0.5], ["O", "8i", 0.1784, 0.1784, 0.3807]], "relaxed_in": "r²SCAN", "starting_structure": "a calculated one from the Alexandria database"}, "values": {"net_doping_per_cm3": [1e+18, 1e+19, 1e+20, 1e+21], "seebeck_coefficient_microvolt_per_K": {"300 K": [-341, -158, -45, null], "600 K": [-432, -240, -86, null], "900 K": [-434, -291, -122, null]}, "seebeck_coefficient_with_scattering_by_density_of_states_microvolt_per_K": {"300 K": [-291, -118, -24, null], "600 K": [-381, -192, -51, null], "900 K": [-418, -240, -78, null]}, "seebeck_coefficient_by_axis_microvolt_per_K": {"a": {"300 K": [-342, -159, -45, null], "600 K": [-432, -240, -86, null], "900 K": [-420, -292, -122, null]}, "c": {"300 K": [-341, -158, -44, null], "600 K": [-432, -239, -85, null], "900 K": [-463, -291, -121, null]}}, "conductivity_over_relaxation_time_1e18_per_ohm_m_s": {"300 K": [0.09, 0.88, 7.9, null], "600 K": [0.086, 0.85, 7.8, null], "900 K": [0.1, 0.82, 7.6, null]}, "conductivity_over_relaxation_time_by_axis_1e18_per_ohm_m_s": {"a": {"300 K": [0.091, 0.89, 8.1, null], "600 K": [0.087, 0.86, 7.9, null], "900 K": [0.1, 0.83, 7.7, null]}, "c": {"300 K": [0.087, 0.86, 7.6, null], "600 K": [0.083, 0.82, 7.5, null], "900 K": [0.095, 0.79, 7.3, null]}}, "undoped_seebeck_coefficient_microvolt_per_K": {"600 K": -499, "900 K": -334}, "undoped_seebeck_coefficient_with_scattering_by_density_of_states_microvolt_per_K": {"600 K": -750, "900 K": -494}, "undoped_seebeck_coefficient_by_axis_microvolt_per_K": {"a": {"600 K": -406, "900 K": -268}, "c": {"600 K": -733, "900 K": -499}}, "undoped_conductivity_over_relaxation_time_1e18_per_ohm_m_s": {"600 K": 0.0013, "900 K": 0.045}, "undoped_conductivity_over_relaxation_time_by_axis_1e18_per_ohm_m_s": {"a": {"600 K": 0.0014, "900 K": 0.049}, "c": {"600 K": 0.0011, "900 K": 0.039}}, "undoped_carriers_of_each_sign_per_cm3": {"600 K": 1.3e+16, "900 K": 4.7e+17}, "fermi_level_above_the_conduction_band_bottom_eV": {"300 K": [-0.04, 0.04, 0.24, null], "600 K": [-0.13, 0.0, 0.23, null], "900 K": [-0.23, -0.06, 0.21, null]}, "conductivity_mass_in_electron_masses": {"300 K": [0.31, 0.32, 0.36, null], "600 K": [0.33, 0.33, 0.36, null], "900 K": [0.34, 0.35, 0.37, null]}, "seebeck_mass_in_electron_masses": {"300 K": [0.3, 0.31, 0.32, null], "600 K": [0.31, 0.31, 0.33, null], "900 K": [0.32, 0.32, 0.33, null]}, "highest_power_factor_over_relaxation_time_1e10_W_per_m_K2_s": {"300 K": 2.3, "600 K": 6.2, "900 K": 11}, "doping_at_that_power_factor_per_cm3": {"300 K": 1e+19, "600 K": 4e+19, "900 K": 8e+19}, "seebeck_coefficient_at_that_power_factor_microvolt_per_K": {"300 K": -133, "600 K": -133, "900 K": -133}, "gap_of_these_bands_eV": 0.92}, "ground_state": {"method": "r²SCAN", "program": "dft", "energy_above_hull_meV_per_atom": 45, "magnetic_order": "none"}, "notes_on_the_results": {"notes": ["The undoped crystal's own electrons and holes change the coefficient by 10 μV/K or more up to 10¹⁸ per cm³ at 900 K, and the second set's often at heavier doping and lower temperature too. Those values hang on the gap, and on giving electrons and holes the same relaxation time. r²SCAN usually makes a gap too narrow. HSE06 gives these bands a gap of 2.09 eV.", "The bands have a gap of 0.92 eV, against a gap of 0.95 eV without spin–orbit coupling.", "Within 0.3 eV of their bottom, the conduction bands have minima at Γ (one valley).", "The undoped values hang on the gap, and the coefficient above all on the assumption that electrons and holes have the same relaxation time. At 600 K they hold only for a perfect crystal, since a real one's defects can outnumber so few carriers. At 600 K the coefficient can be tens of μV/K off, since the sums count no state over 18 kT from the Fermi level. At 300 K the gap is too wide for the sums to give them.", "A null Seebeck coefficient at one doping is where the Fermi level would lie over 0.5 eV beyond the gap, which wasn't calculated."]}, "run_times": {"this_property": ["r²SCAN+SOC single point with band energies, 2 runs (8 atoms, 6×6×6 k-mesh): 8 s (bands at 50 k-points) and 14 s (bands at 155 k-points) on 16 vCPUs (AMD EPYC).", "r²SCAN+SOC single point with band energies (8 atoms, 6×6×6 k-mesh, bands at 16 k-points): 24 s on 4 vCPUs (AMD EPYC).", "BoltzTraP2, band interpolation and Boltzmann transport (8 atoms, 8 bands, 181 irreducible k-points): 6 s on 4 vCPUs (AMD EPYC).", "BoltzTraP2, band interpolation and search for valleys (8 atoms, 8 bands, 181 irreducible k-points): 4 s on 4 vCPUs (AMD EPYC).", "Together these used 8.1 vCPU-minutes."]}}